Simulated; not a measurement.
{"formula": "CrTi5(PO4)6", "space_group": "P1", "property": "refractive index and optical absorption", "method": {"name": "r²SCAN+U by independent particles, moved to HSE06's gap, without excitons, local fields, phonons or spin–orbit coupling", "program": "dft", "known_error": "We have no test on magnets, and in our tests on 54 other crystals with direct gaps over 1.2 eV, it missed the refractive index measured below the gap by 3% on average."}, "notes": ["HSE06 can hold up moments and open a false gap in a compound that is really a metal, as many with one d electron or a mixed valence are.", "The onsets share the error of HSE06's gap. In our tests on 44 magnetic insulators of 3d metals, HSE06 missed the measured gap, mostly an edge of absorption, by 0.7 eV on average, and was usually too wide.", "Coordinates of k are in the reciprocal axes of the conventional cell.", "The remaining notes are on the crystal's structure and ground state.", "In our tests on oxides, the gap in r²SCAN with a U missed measured ones by 0.5 eV on average, and was about as often too wide as too narrow.", "r²SCAN+U can choose the wrong magnetic order, or give one to a crystal that really has none.", "With a U, an order of the d orbitals can distort a crystal far more than it really does."], "caution": "Some of these results are doubtful; see the notes after them.", "structure": {"cell": {"a": 8.419, "b": 8.42, "c": 8.468, "alpha": 61.57, "beta": 61.54, "gamma": 61.69}, "sites": [["Cr", "1a", 0, 0, 0], ["Ti", "1a", 0.143, 0.1436, 0.1448], ["Ti", "1a", 0.2816, 0.2824, 0.2849], ["Ti", "1a", 0.4981, 0.4994, 0.4984], ["Ti", "1a", 0.6403, 0.6402, 0.6414], ["Ti", "1a", 0.782, 0.781, 0.7844], ["P", "1a", 0.0978, 0.6873, 0.3873], ["P", "1a", 0.1819, 0.6026, 0.8915], ["P", "1a", 0.3867, 0.0972, 0.6868], ["P", "1a", 0.6019, 0.8905, 0.1821], ["P", "1a", 0.6876, 0.3862, 0.1004], ["P", "1a", 0.8898, 0.1829, 0.6054], ["O", "1a", 0.0291, 0.6358, 0.8222], ["O", "1a", 0.0471, 0.2016, 0.4066], ["O", "1a", 0.0812, 0.8855, 0.2314], ["O", "1a", 0.1416, 0.7577, 0.9589], ["O", "1a", 0.1446, 0.529, 0.3175], ["O", "1a", 0.199, 0.4035, 0.0498], ["O", "1a", 0.2317, 0.0797, 0.8842], ["O", "1a", 0.251, 0.6491, 0.4583], ["O", "1a", 0.3175, 0.1431, 0.5288], ["O", "1a", 0.3812, 0.5847, 0.735], ["O", "1a", 0.4018, 0.0487, 0.2], ["O", "1a", 0.4582, 0.2511, 0.6476], ["O", "1a", 0.5289, 0.3158, 0.1474], ["O", "1a", 0.5446, 0.899, 0.697], ["O", "1a", 0.5829, 0.7347, 0.3801], ["O", "1a", 0.6353, 0.8221, 0.0291], ["O", "1a", 0.6498, 0.4565, 0.2535], ["O", "1a", 0.6983, 0.5431, 0.9037], ["O", "1a", 0.7331, 0.3826, 0.5868], ["O", "1a", 0.7568, 0.959, 0.142], ["O", "1a", 0.8205, 0.0292, 0.6396], ["O", "1a", 0.8865, 0.2304, 0.0831], ["O", "1a", 0.8999, 0.6971, 0.5449], ["O", "1a", 0.9569, 0.1442, 0.7596]], "relaxed_in": "r²SCAN+U (U = 1 eV on Cr and 1.4 eV on Ti)", "starting_structure": "a calculated one from the Materials Project"}, "values": {"refractive_index_at_long_wavelengths": 2.08, "electronic_permittivity": 4.5, "refractive_index_at_589_nm": 1.25, "refractive_index_at_589_nm_by_polarisation": {"at 36° from c": 0.17, "at 58° from a": 1.79, "at 54° from b": 1.8}, "birefringence_at_long_wavelengths": 0.877, "birefringence_at_589_nm": 1.634, "abbe_number": null, "onset_of_direct_absorption_at_1_per_μm_eV": 1.34, "onset_above_band_gap_eV": 0.03, "onset_of_direct_absorption_at_10_per_μm_eV": 1.35, "direct_absorption_at_589_nm_per_μm": 9.8, "efficiency_of_an_ideal_solar_cell_0.5_μm_thick_by_direct_absorption_percent": 25.5}, "ground_state": {"method": "r²SCAN+U", "program": "dft", "energy_above_hull_meV_per_atom": 46, "magnetic_order": "ferrimagnetic", "kind_of_order_is_decided_in_this_method": false}, "notes_on_the_results": {"notes": ["Those differ slightly, which adds to the error of any difference between the runs, and can by itself fail a check.", "Every transition is moved up by 0.73 eV, which makes the least direct gap 1.34 eV, as in HSE06. The band gap in HSE06 is 1.31 eV, and without phonons nothing is absorbed between the two.", "The transition across r²SCAN+U's least direct gap, at the zone-boundary point k = (0.5, 0.5, 0.5), is weak: its Kane energy 2|p|²/m is 0.16 eV, as a mean over polarisations. No transition at that point up to 3.0 eV higher has a mean Kane energy of 1 eV. But absorption is strong just above that gap, so the transition across the least direct gap doesn't describe the edge.", "Some polarisation reaches 1 per μm at 1.34 eV, and each has done so by 2.41 eV. But they don't all reach it at once until 2.58 eV.", "Up to 8 eV, the mean ε₂, smoothed by 0.1 eV, has peaks of 8.1 at 1.4 eV and 2.2 at 5.9 eV.", "Light of 589 nm lies above the direct gap, so the index there is the real part of a complex one, which we haven't tested and which can change fast with the wavelength. The mean index doesn't rise from 656 nm to 486, where it is 1.78 and 1.65, so it has no Abbe number.", "The mean indices, the absorption, its onsets and the efficiency are from n and k averaged over the three principal polarisations, whose permittivities are the eigenvalues of the complex tensor. The electronic permittivity is the mean of those eigenvalues in the static limit, and so needn't be the mean index squared. At 589 nm the three polarisations have indices of 0.17, 1.79 and 1.80, and coefficients 4πk/λ of 28, 0.70 and 0.63 per μm. The onsets that are given for single polarisations are for linear ones, which needn't be these. Where the polarisations differ much, a real film or powder can be far from their mean, depending on its grains' size and orientation. For the first polarisation, ε₁ is negative, and a flat face would reflect 79% of the light, so the coefficient says how fast light dies away inside the crystal, and not how much of a beam is absorbed. Strong transitions at lower photon energies push at least one polarisation's ε₁ near or below zero there. Local fields and those transitions' lifetimes would move and weaken that resonance, so the values at this wavelength are only rough.", "Sunlight (AM1.5G) offers 35.5 mA/cm² above the band gap of 1.31 eV, of which a film 500 nm thick on a mirror, with no reflection at its front, absorbs 27.4. With only the radiative loss of a perfect absorber with that gap, a film's efficiency would be 25.5%. That is as uncertain as the absorption near the edge.", "At photon energies where a polarisation has a negative ε₁ and an ε₂ under 0.05, it reflects light and hardly absorbs it, so its k counts as zero in the absorption, the onsets and the efficiency. That holds for a uniform film, and for these smeared lines, which have no far tails. Lines with tails could absorb much of that light, and so could a film of very fine grains, unless all three ε₁ are negative. Counting that k would raise the efficiency from 25.5 to 27.7%.", "The shift exceeds the gap that it corrects, so the strength of the absorption near the edge is uncertain. Where that absorption is strong, the index is uncertain too, even at long wavelengths. In a magnet one shift for all transitions is crude, and those within an ion's own shell, which colour many such crystals, are missing.", "The remaining notes are on the crystal's structure and ground state.", "The crystal's structure is within 0.1 Å of space group R3.", "The crystal's relaxation began in space group R3 with 36 atoms in the primitive cell, and didn't keep that symmetry.", "The magnetic order is undecided, since the lowest states are too close to rank with confidence."]}, "run_times": {"this_property": ["HSE06 single point with band energies (36 atoms, 3×3×3 k-mesh, bands at 10 k-points, spin-polarised): 21 min on 32 vCPUs (AMD EPYC).", "PBEsol+U single point, 2 runs (36 atoms, 8 k-points, spin-polarised): 36 to 59 s each on 4 vCPUs (AMD EPYC).", "PBEsol+U search for the lowest filling of the orbitals (36 atoms, 8 k-points, spin-polarised, light settings): 3.4 min on 4 vCPUs (AMD EPYC).", "HSE06 single point with band energies (36 atoms, 3×3×3 k-mesh, bands at 10 k-points, spin-polarised): 3.0 min on 32 vCPUs (AMD EPYC).", "r²SCAN+U single point with independent-particle optics (36 atoms, 108 k-points, 254 bands, k·p interpolation between the k-points, spin-polarised): 5.3 min on 16 vCPUs (AMD EPYC).", "r²SCAN+U single point with independent-particle optics (36 atoms, 108 k-points, 1 k-point for the optics, 75 empty bands, spin-polarised): 7.1 min on 16 vCPUs (AMD EPYC).", "Together these used 16 vCPU-hours."]}}